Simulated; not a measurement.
{"formula": "Y2PtZn5", "space_group": "Cmcm", "property": "Bader charges", "method": {"name": "r²SCAN, with Bader's analysis of the density", "program": "our DFT code", "known_error": "In our tests on over 100 crystals, our DFT code's and VASP's mean charges of an element differed by 0.01 e in the median, and by about 0.3 e at most, in perchlorates, where our DFT code's match a calculation with all the electrons."}, "notes": ["Sites are numbered by element in the order of the structure's list, and are given only where an element's atoms differ by 0.05 e or more.", "A Bader charge is not an oxidation state: in a salt it's usually smaller, and in an alloy it also counts how the atoms share the space.", "Our own script averages the atoms' charges, and gives any maximum of the density on a bond between two like atoms of a non-metal or metalloid to those atoms.", "Electrons between the atoms, as in an electride, count as an atom's unless the density has a maximum there.", "The values leave out spin–orbit coupling."], "structure": {"cell": {"a": 4.132, "b": 16.015, "c": 8.893}, "sites": [["Y", "4a", 0, 0, 0], ["Y", "4c", 0, 0.188, 0.25], ["Pt", "4c", 0, 0.5514, 0.25], ["Zn", "4c", 0, 0.3939, 0.25], ["Zn", "8f", 0, 0.1918, 0.6089], ["Zn", "8f", 0, 0.3505, 0.5199]], "relaxed_in": "r²SCAN", "starting_structure": "a calculated one from the Alexandria database"}, "values": {"mean_charges_e": {"Y": 1.74, "Pt": -1.77, "Zn": -0.34}, "charges_of_unlike_sites_e": {"Y1": 1.79, "Y2": 1.68, "Zn1": -0.06, "Zn2": -0.44, "Zn3": -0.38}, "mean_basin_volumes_Å3": {"Y": 15.8, "Pt": 29.6, "Zn": 17.2}}, "ground_state": {"method": "r²SCAN", "program": "our DFT code", "energy_above_hull_meV_per_atom": 42, "magnetic_order": "none"}, "run_times": {"this_property": ["Our DFT code, r²SCAN single point with Bader charges (16 atoms, 288 k-points): 25 s on 16 vCPUs (AMD EPYC)."]}}